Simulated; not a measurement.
{"material": "amorphous SiO₂/largely crystalline HfO₂ with an oxide layer of 75% Li and 25% Th", "family": "dipole layers between amorphous silica and largely crystalline hafnia", "design": {"dopant": "Th", "codopant": "Li", "share": 75}, "added_cations_1e14_per_cm2": {"Li": 5.44, "Th": 1.81}, "method": "Learned potentials made this structure. NEP89 quenched the two films, and PET-MAD relaxed them, and then, with every mass set to 25 u, melted the middle of the stack at 5000 K, held it at 3200 K for 4.5 ps, cooled it to 1400 K in 9 ps and then to 100 K, and relaxed it. r²SCAN at 500 eV (PAW, Γ point, dipole correction) then relaxed it for up to 12 steps, towards 0.12 eV/Å. Atoms tagged 0 stayed where the potentials put them, and those tagged 2 moved as one body. The undoped stacks' and crystalline oxides' values were calculated beforehand in the DFT code, with the same PAW files. A threshold shift is the vacuum step of a blank, which is the same stack with a layer of HfO₂, less this stack's.", "check_against_measurements": "This method missed its check: for six elements, differences between mean shifts were 0.32 V off, where 0.25 was allowed and predicting no change gives 0.44. That supports a large change's direction, and not its size. The other quantities are unchecked. No measured shift was compared for Li. No measured shift was compared for Th.", "limits": "There is no silicon channel, gate metal or fixed charge, and the layer was put at the interface by hand. The potentials have no explicit long-range electrostatics. PET-MAD's energies favour large dipoles more than r²SCAN's do, so it probably exaggerates differences between layers. The slab's free faces can set its gap. The melt's height is fixed by an assumed volume for each oxide, which the added thickness mostly repeats.", "note": "This is one small glass. Its step scatters from glass to glass by 0.6 to 1.2 V, depending on the layer, so only the mean of many is a prediction. A state's shares are as the DFT code divides it among the atoms, and another division would give other shares.", "zero_of_the_shifts": "The blank only adds HfO₂ to HfO₂, which should shift nothing, yet its vacuum step lies 0.26 ± 0.05 V from that of the stack with no layer, for an unknown cause. So the zero of these shifts is unsure by about that much, and those from the blank were mostly more negative than the measured ones.", "threshold_shift_of_all_cells_V": {"mean": -0.895, "standard_error": 0.072, "cells": 128, "mean_from_the_stack_with_no_layer": -0.631}, "r2SCAN": {"vacuum_step_hafnia_less_silica_eV": -1.12, "slab_gap_eV": 4.153, "highest_filled_state_shares": {"O": 0.93, "Si": 0.05, "Hf": 0.0, "Th": 0.0, "Li": 0.02}, "lowest_empty_state_shares": {"O": 0.4, "Si": 0.0, "Hf": 0.6, "Th": 0.0, "Li": 0.0}, "threshold_shift_V": -0.469, "largest_force_left_eV_per_angstrom": 0.072, "dopants": {"Li": {"effective_coordination_number": 3.14, "oxygen_bond_angstrom": 1.912, "share_of_its_oxygens_on_Si": 0.83, "share_of_its_oxygens_on_Hf": 0.28}, "Th": {"effective_coordination_number": 6.0, "oxygen_bond_angstrom": 2.335, "share_of_its_oxygens_on_Si": 0.69, "share_of_its_oxygens_on_Hf": 0.46}}, "Si_O_Si_bridges": 40, "oxygens_on_one_Si": 16, "O_O_bonds": 0}, "structure_from_the_learned_potentials": {"cell_angstrom": [10.5, 10.5, 28.0], "elements": "O Si O O Si O O O O O O O Si Si O O Si Si O O Si O O O O O O Si Si O Si Si O Si Si Si O Si O O O Si Si O O O O O Si Si O O Si Si O O O O O O Si O O O O Si O O O O Si O O O O Hf O O Hf O O O O O O O Hf O O O O O O Hf O O O O Hf O O O Hf Hf O O Hf Hf O O O O O O O O Hf O Hf O Hf Hf O Hf O Hf O Hf O Hf Hf O Hf O O Hf O Hf Hf O O Hf O Hf Th Li O O Li O Li O Li Li O O O Li Th", "tags": "111010100010011100000100100111111011000101011111000100100001010010110010122222112211112221212122112212111122211111121222122221212111212122211211111111111111111", "positions_angstrom": [[2.026, 2.86, 9.896], [4.848, 9.21, 12.074], [8.165, 3.363, 11.401], [10.174, 3.996, 5.329], [6.155, 1.386, 11.906], [6.128, 1.006, 5.807], [5.735, 1.503, 10.341], [4.032, 7.667, 8.43], [0.287, 7.834, 7.645], [8.171, 8.088, 7.995], [5.842, 2.62, 12.842], [9.475, 1.37, 5.72], [5.433, 10.312, 6.701], [3.039, 4.16, 9.624], [10.346, 7.89, 14.428], [10.214, 1.644, 10.816], [9.619, 8.668, 8.395], [2.504, 10.096, 6.963], [2.319, 4.42, 5.708], [2.261, 8.677, 6.161], [0.765, 8.012, 6.1], [7.084, 6.921, 10.161], [1.303, 0.606, 6.59], [10.314, 9.224, 5.49], [9.821, 8.93, 9.934], [5.412, 8.695, 6.384], [7.575, 3.194, 5.631], [2.081, 6.53, 11.277], [8.066, 2.054, 15.36], [2.089, 5.436, 10.085], [7.162, 7.078, 11.789], [8.578, 1.936, 10.978], [10.264, 4.102, 9.909], [4.936, 7.294, 7.126], [1.589, 2.562, 13.683], [0.65, 3.023, 10.75], [6.409, 2.52, 7.933], [6.594, 1.3, 8.995], [6.242, 6.45, 7.573], [6.556, 1.559, 15.58], [8.523, 5.543, 8.553], [9.993, 6.918, 13.189], [10.264, 0.127, 6.374], [8.136, 1.287, 9.504], [0.936, 3.284, 12.33], [5.266, 0.205, 12.556], [6.628, 5.841, 12.683], [6.237, 8.374, 12.173], [9.132, 2.937, 6.038], [0.816, 5.0, 5.961], [6.099, 10.469, 8.184], [2.228, 7.956, 10.428], [6.217, 2.586, 6.308], [9.75, 4.507, 8.427], [0.639, 6.889, 12.005], [9.269, 3.171, 7.642], [0.504, 5.069, 7.559], [4.152, 6.164, 6.25], [0.719, 6.55, 5.397], [4.377, 9.284, 10.517], [3.755, 4.588, 6.48], [8.29, 3.563, 14.809], [2.544, 9.824, 8.555], [3.454, 4.271, 8.044], [9.614, 9.345, 16.894], [7.463, 6.754, 8.566], [4.275, 4.099, 10.619], [7.744, 0.865, 11.971], [3.888, 0.28, 6.56], [4.923, 3.544, 5.982], [3.31, 8.69, 9.461], [9.679, 10.195, 7.837], [0.754, 3.074, 15.044], [2.74, 2.43, 20.651], [0.014, 2.421, 20.846], [4.144, 7.671, 21.141], [2.772, 0.673, 22.602], [8.024, 0.673, 22.602], [9.988, 4.594, 15.565], [6.183, 2.808, 17.857], [0.008, 5.918, 20.85], [8.018, 4.172, 22.617], [3.717, 8.796, 13.127], [3.845, 4.177, 18.991], [4.27, 9.372, 17.267], [3.715, 5.91, 17.087], [9.391, 4.168, 21.141], [2.768, 4.17, 22.611], [0.333, 0.666, 22.661], [4.272, 0.366, 15.305], [2.731, 5.916, 20.654], [6.909, 0.336, 18.057], [7.981, 5.916, 20.656], [8.095, 6.065, 18.446], [7.991, 2.432, 20.655], [0.015, 9.416, 20.842], [6.944, 7.983, 18.158], [3.9, 7.667, 19.071], [1.482, 2.421, 22.233], [8.021, 7.669, 22.606], [1.797, 9.066, 15.962], [5.579, 7.676, 22.671], [5.159, 7.417, 17.488], [3.675, 9.062, 15.105], [1.024, 5.779, 16.353], [1.473, 7.718, 18.211], [4.144, 4.172, 21.141], [6.733, 2.424, 22.238], [5.26, 9.42, 20.849], [8.773, 4.173, 18.907], [9.245, 0.712, 19.076], [9.035, 6.153, 16.655], [9.289, 7.628, 19.047], [1.334, 3.99, 18.396], [5.148, 7.732, 15.494], [0.329, 7.669, 22.666], [4.942, 4.224, 16.965], [5.584, 0.672, 22.663], [9.396, 7.667, 21.138], [5.577, 4.172, 22.67], [8.335, 9.447, 18.494], [4.15, 0.674, 21.137], [2.769, 7.669, 22.608], [6.728, 5.921, 22.241], [5.265, 2.425, 20.848], [7.981, 2.282, 18.545], [5.257, 5.924, 20.855], [2.675, 9.438, 18.505], [2.738, 9.419, 20.653], [2.297, 5.741, 18.46], [0.269, 7.64, 16.467], [9.779, 5.429, 13.792], [1.481, 9.416, 22.233], [1.591, 0.676, 17.919], [7.99, 9.419, 20.654], [2.581, 2.452, 18.565], [0.327, 4.168, 22.667], [9.401, 0.668, 21.136], [6.731, 9.421, 22.235], [3.954, 0.73, 18.995], [9.02, 2.217, 16.764], [1.477, 5.916, 22.237], [5.261, 4.666, 15.078], [5.215, 0.949, 17.061], [4.618, 4.521, 12.823], [6.202, 6.319, 14.7], [3.16, 6.186, 12.382], [3.762, 2.499, 16.914], [8.074, 4.262, 12.991], [6.269, 5.615, 17.7], [8.198, 10.196, 13.387], [8.931, 0.875, 14.623], [9.851, 0.289, 9.565], [0.551, 8.619, 11.105], [3.136, 2.964, 13.682], [1.379, 0.961, 13.89], [8.654, 7.453, 12.398], [4.571, 1.634, 14.036], [0.362, 0.627, 15.867]]}, "structure_after_r2SCAN": {"cell_angstrom": [10.5, 10.5, 28.0], "elements": "O Si O O Si O O O O O O O Si Si O O Si Si O O Si O O O O O O Si Si O Si Si O Si Si Si O Si O O O Si Si O O O O O Si Si O O Si Si O O O O O O Si O O O O Si O O O O Si O O O O Hf O O Hf O O O O O O O Hf O O O O O O Hf O O O O Hf O O O Hf Hf O O Hf Hf O O O O O O O O Hf O Hf O Hf Hf O Hf O Hf O Hf O Hf Hf O Hf O O Hf O Hf Hf O O Hf O Hf Th Li O O Li O Li O Li Li O O O Li Th", "tags": "111010100010011100000100100111111011000101011111000100100001010010110010122222112211112221212122112212111122211111121222122221212111212122211211111111111111111", "positions_angstrom": [[2.016, 2.861, 9.849], [4.828, 9.292, 11.996], [8.084, 3.392, 11.184], [10.174, 3.996, 5.329], [6.151, 1.457, 11.853], [6.128, 1.006, 5.807], [5.705, 1.539, 10.302], [4.032, 7.667, 8.43], [0.287, 7.834, 7.645], [8.171, 8.088, 7.995], [5.846, 2.699, 12.77], [9.475, 1.37, 5.72], [5.433, 10.312, 6.701], [3.018, 4.168, 9.6], [10.308, 7.87, 14.316], [10.201, 1.666, 10.772], [9.619, 8.668, 8.395], [2.504, 10.096, 6.963], [2.319, 4.42, 5.708], [2.261, 8.677, 6.161], [0.765, 8.012, 6.1], [7.029, 6.949, 10.134], [1.303, 0.606, 6.59], [10.314, 9.224, 5.49], [9.834, 8.937, 9.934], [5.412, 8.695, 6.384], [7.575, 3.194, 5.631], [2.029, 6.546, 11.227], [7.833, 2.048, 15.076], [2.077, 5.452, 10.04], [7.094, 7.114, 11.75], [8.565, 1.957, 10.888], [10.273, 4.131, 9.905], [4.936, 7.294, 7.126], [1.547, 2.518, 13.617], [0.649, 3.03, 10.709], [6.409, 2.52, 7.933], [6.594, 1.3, 8.995], [6.242, 6.45, 7.573], [6.307, 1.653, 15.36], [8.523, 5.543, 8.553], [9.936, 6.893, 13.087], [10.264, 0.127, 6.374], [8.142, 1.234, 9.453], [0.943, 3.294, 12.278], [5.282, 0.262, 12.512], [6.535, 5.87, 12.608], [6.212, 8.437, 12.148], [9.132, 2.937, 6.038], [0.816, 5.0, 5.961], [6.099, 10.469, 8.184], [2.24, 7.978, 10.416], [6.217, 2.586, 6.308], [9.75, 4.507, 8.427], [0.557, 6.897, 11.886], [9.269, 3.171, 7.642], [0.504, 5.069, 7.559], [4.152, 6.164, 6.25], [0.719, 6.55, 5.397], [4.414, 9.345, 10.431], [3.755, 4.588, 6.48], [8.159, 3.508, 14.456], [2.544, 9.824, 8.555], [3.454, 4.271, 8.044], [9.338, 9.312, 16.615], [7.463, 6.754, 8.566], [4.256, 4.108, 10.586], [7.729, 0.921, 11.902], [3.888, 0.28, 6.56], [4.923, 3.544, 5.982], [3.319, 8.7, 9.443], [9.679, 10.195, 7.837], [0.661, 3.034, 14.938], [2.463, 2.389, 20.34], [-0.263, 2.38, 20.534], [3.867, 7.63, 20.83], [2.495, 0.632, 22.291], [7.747, 0.632, 22.291], [9.784, 4.476, 15.402], [5.911, 2.753, 17.688], [-0.269, 5.877, 20.539], [7.741, 4.131, 22.305], [3.61, 8.877, 12.938], [3.566, 4.139, 18.702], [4.078, 9.325, 17.024], [3.462, 5.853, 16.792], [9.114, 4.127, 20.83], [2.491, 4.129, 22.3], [0.056, 0.626, 22.349], [4.104, 0.316, 15.078], [2.454, 5.875, 20.343], [6.684, 0.297, 17.732], [7.704, 5.875, 20.344], [7.831, 6.018, 18.167], [7.714, 2.391, 20.344], [-0.262, 9.375, 20.531], [6.706, 7.925, 17.864], [3.638, 7.624, 18.768], [1.205, 2.38, 21.922], [7.744, 7.628, 22.295], [1.62, 9.057, 15.943], [5.302, 7.635, 22.36], [4.911, 7.348, 17.223], [3.456, 9.038, 14.914], [0.772, 5.723, 16.267], [1.196, 7.651, 18.052], [3.867, 4.131, 20.829], [6.456, 2.383, 21.927], [4.983, 9.38, 20.538], [8.539, 4.136, 18.614], [8.988, 0.674, 18.765], [8.769, 6.091, 16.367], [9.062, 7.58, 18.706], [1.05, 3.906, 18.13], [4.928, 7.704, 15.242], [0.052, 7.628, 22.355], [4.705, 4.166, 16.764], [5.307, 0.631, 22.352], [9.119, 7.626, 20.827], [5.3, 4.131, 22.358], [8.059, 9.408, 18.198], [3.873, 0.633, 20.826], [2.492, 7.628, 22.297], [6.451, 5.88, 21.93], [4.988, 2.384, 20.537], [7.741, 2.255, 18.251], [4.98, 5.883, 20.544], [2.406, 9.372, 18.16], [2.461, 9.378, 20.342], [2.021, 5.672, 18.15], [-0.033, 7.561, 16.377], [9.725, 5.399, 13.662], [1.204, 9.376, 21.922], [1.313, 0.653, 17.682], [7.713, 9.378, 20.342], [2.311, 2.403, 18.268], [0.05, 4.127, 22.356], [9.124, 0.627, 20.824], [6.454, 9.38, 21.924], [3.707, 0.691, 18.69], [8.803, 2.302, 16.474], [1.2, 5.875, 21.926], [5.205, 4.686, 14.948], [4.955, 0.904, 16.847], [4.508, 4.528, 12.775], [6.14, 6.316, 14.558], [3.051, 6.213, 12.384], [3.516, 2.461, 16.636], [7.897, 4.296, 12.75], [5.993, 5.559, 17.54], [7.997, 10.037, 13.17], [8.663, 0.778, 14.457], [9.873, 0.282, 9.556], [0.596, 8.691, 11.1], [3.1, 2.896, 13.644], [1.245, 0.919, 13.753], [8.583, 7.473, 12.352], [4.641, 1.674, 13.984], [0.104, 0.552, 15.666]]}, "run_times": ["melt and quench of 2 cells with the learned potential PET-MAD, 64 runs (159 atoms): 2,558 to 6,768 s each on 4 vCPUs (AMD EPYC, Intel Xeon).", "r²SCAN relaxation, 128 runs (159 atoms): 116 to 1,027 s each on 16 vCPUs (AMD EPYC, Intel Xeon).", "HSE06 single point, 4 runs (159 atoms): 545 to 753 s each on 16 vCPUs (Intel Xeon)."]}